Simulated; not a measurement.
{"formula": "CrNi15Sb4", "space_group": "P4/mmm", "property": "magnetic ground state among collinear orders", "method": {"name": "r²SCAN", "program": "dft", "known_error": "On metals of V to Ni other than oxides and halides in our tests, it told rightly whether a magnet has a net moment or is an antiferromagnet in 82 of 96, made strong magnets' net moments 14% too large on average, and gave moments to 13 of 22 that have no magnetic order. Its competing phases and elements may have used any of our builds. Put on one zero, their energies agreed within 0.13 meV per atom in nine of ten, but about one magnetic run in fifty ended in another state."}, "notes": ["The moments are spins alone, and a site's is that within a sphere whose radius is about 0.4 of its atom's shortest bond.", "A label such as Ni1 counts that element's sites, in the structure's order.", "The values with spin–orbit coupling rest on a further run, with no atom moved and the spins started along c. All the others leave it out.", "The polarisation is averaged over about 0.1 eV.", "Moments that are too large can reverse the polarisation's sign, as they do in iron.", "r²SCAN puts the magnetic metals Cr, Fe and Co too low in energy beside many of their compounds, so one that has been made can seem unstable, most of all where that element is among its competing phases.", "In our tests r²SCAN made most magnetic metals' net moments too large, a few by over half. A weak moment can be several times too large, and even a large one may not be real."], "caution": "Some of these results are doubtful; see the notes after them.", "values": {"magnetic_order": "ferromagnetic", "kind_of_order_is_decided_in_this_method": false, "net_moment_μB_per_formula_unit": 4.03, "magnetisation_T": 0.19, "site_moments_μB": {"Cr": 2.66, "Ni1": -0.09, "Ni2": 0.06, "Ni3": 0.19, "Ni4": 0.08, "Ni5": 0.06, "Ni6": 0.11}, "spin_polarisation_at_fermi_level_percent": 30, "with_spin_orbit": {"sizes_of_spin_moments_μB": {"Cr": 2.66, "Ni": {"from": 0.06, "to": 0.19}}, "net_spin_moment_μB_per_formula_unit": 4.16}, "without_it_on_the_same_k_points": {"sizes_of_spin_moments_μB": {"Cr": 2.66, "Ni": {"from": 0.06, "to": 0.19}}, "net_spin_moment_μB_per_formula_unit": 4.2}, "list_of_orders": [{"order": "spins opposed in none of the Cr–Cr pairs at 3.67 Å and all at 18.20 Å", "energy_meV_per_magnetic_atom": -0.1}, {"order": "parallel spins", "energy_meV_per_magnetic_atom": 0}, {"order": "spins opposed in 1/4 of the Cr–Cr pairs at 3.67 Å and none at 18.20 Å", "energy_meV_per_magnetic_atom": 33}, {"order": "spins opposed in all of the Cr–Cr pairs at 3.67 Å and none at 18.20 Å", "energy_meV_per_magnetic_atom": 60}]}, "structure": {"cell": {"a": 3.672, "c": 18.198}, "sites": [["Cr", "1a", 0, 0, 0], ["Ni", "1c", 0.5, 0.5, 0], ["Ni", "2e", 0, 0.5, 0.5], ["Ni", "2h", 0.5, 0.5, 0.197], ["Ni", "2h", 0.5, 0.5, 0.3988], ["Ni", "4i", 0, 0.5, 0.0929], ["Ni", "4i", 0, 0.5, 0.2966], ["Sb", "2g", 0, 0, 0.1926], ["Sb", "2g", 0, 0, 0.3977]], "relaxed_in": "r²SCAN", "starting_structure": "a calculated one from the Alexandria database"}, "ground_state": {"method": "r²SCAN", "program": "dft", "energy_above_hull_meV_per_atom": 38}, "notes_on_the_results": {"notes": ["By their coarse meshes of k-points, the list's energies can be several meV off.", "The magnetic order is undecided, since the lowest states are too close to rank with confidence. One of them has opposed spins and no net moment, and the values are for another.", "No state is clearly lower than this one, of those found from eight collinear starts. The list's distances and energies, per Cr, are from rougher runs with fewer k-points, on the structure relaxed from parallel spins. With the full k-points, and relaxed only where that promised a gain, the best other state lies 0.1 meV per Cr lower. That is so slight that parallel spins are shown by convention. The list leaves out further states, from +60 up."]}}